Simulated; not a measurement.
{"formula": "Hf6GeSb2", "space_group": "P-62m", "property": "relaxed structure and formation energy", "method": {"name": "r²SCAN", "program": "dft", "known_error": "On compounds other than oxides and halides in our tests, it missed measured formation enthalpies by 0.06 eV per atom and volumes by 1.6% on average. Its competing phases and elements may have used any of our builds. Put on one zero, their energies agreed within 0.13 meV per atom in nine of ten, but about one magnetic run in fifty ended in another state."}, "notes": ["A learned potential took the relaxation's first steps, and DFT finished it. No distortion of lower symmetry was looked for, except any that an order of spins or orbitals brings, so the crystal may be unstable against one.", "The values with spin–orbit coupling rest on a further run, with no atom moved. All the others leave it out.", "The hull is built from a list of measured and predicted phases of these elements, in the same method. Most of those were relaxed by a learned potential and then loosely by DFT, which in a few left the potential's cell as it was.", "In our tests the cohesive energies of 22 transition metals missed by 0.4 eV per atom on average, and a compound carries its elements' errors in proportion.", "The states at the Fermi level are averaged over about 0.1 eV.", "A label such as Hf1 counts that element's sites, in the structure's order.", "The formation energy is relative to hcp Hf, diamond Ge and rhombohedral Sb.", "Our list of phases has no other structure of this formula, so none was compared."], "structure": {"cell": {"a": 7.474, "c": 3.902}, "sites": [["Hf", "3f", 0.3979, 0, 0], ["Hf", "3g", 0.7558, 0, 0.5], ["Ge", "1a", 0, 0, 0], ["Sb", "2d", "1/3", "2/3", 0.5]], "relaxed_in": "r²SCAN", "before_relaxation": {"source": "a guess, made by putting other elements into another crystal's structure, and relaxing or resizing it with learned potentials", "space_group": "P-62m", "cell": {"a": 7.553, "c": 3.826}, "sites": [["Hf", "3f", 0.3924, 0, 0], ["Hf", "3g", 0.7533, 0, 0.5], ["Ge", "1a", 0, 0, 0], ["Sb", "2d", "1/3", "2/3", 0.5]]}}, "values": {"formation_energy_eV_per_atom": -0.605, "energy_above_hull_meV_per_atom": 0, "cohesive_energy_eV_per_atom": 5.84, "band_gap_eV": 0.0, "states_at_fermi_level_per_eV_per_atom": 0.3, "unenhanced_sommerfeld_coefficient_mJ_per_K2_per_mol_of_atoms": 0.7, "density_g_per_cm3": 12.2, "volume_Å3_per_atom": 20.97, "magnetic_order": "none", "formation_energy_with_spin_orbit_eV_per_atom": -0.609, "band_gap_with_spin_orbit_eV": 0.0, "states_at_fermi_level_with_spin_orbit_per_eV_per_atom": 0.33, "dimensions_of_bonding": 3, "is_polar": false, "nearest_neighbours_Å": {"Hf–Ge": 2.67, "Hf–Sb": 2.88}, "neighbours": {"Hf1": "1 Ge at 2.97 Å, 4 Sb at 3.01 Å and 6 Hf (4 at 3.25 and 2 at 3.31 Å)", "Hf2": "2 Ge at 2.67 Å, 2 Sb at 2.88 Å and 8 Hf (2 at 3.16, 4 at 3.25 and 2 at 3.31 Å)", "Ge": "9 Hf (6 at 2.67 and 3 at 2.97 Å) [tricapped trigonal prism]", "Sb": "9 Hf (3 at 2.88 and 6 at 3.01 Å)"}, "shortest_distances_of_other_pairs_Å": {"Ge–Ge": 3.9, "Sb–Sb": 3.9}, "lowest_mixture_of_other_formulas": [{"formula": "Hf2Sb", "space_group": "Pnnm", "share_of_atoms": 0.667, "formation_energy_eV_per_atom": -0.524, "structure_is_by_analogy": true}, {"formula": "Hf2Ge", "space_group": "I4/mcm", "share_of_atoms": 0.333, "formation_energy_eV_per_atom": -0.718, "structure_is_from": "the Materials Project"}], "energy_above_that_mixture_meV_per_atom": -17}, "notes_on_the_results": {"notes": ["The relaxed crystal is itself among the listed phases, one built by analogy with a form of Hf₆SiSb₂.", "No lower state came from starting with parallel spins.", "It has no gap, as the valence and conduction bands overlap, by at least 0.58 eV.", "With spin–orbit coupling it has no gap, as the valence and conduction bands overlap by at least 0.45 eV. Without it there is none, as they overlap by at least 0.58 eV. The two overlaps come from different k-points, so a change in them needn't all be the coupling's."]}, "run_times": {"relaxation_and_ground_state": ["The learned potential PET-MAD, first guess at the structure, which DFT may not use (9 atoms): 14 s on 4 vCPUs (AMD EPYC).", "r²SCAN single point, 5 runs (9 atoms): from 10 s (225 k-points, light settings) to 22 s (637 k-points) on 4 vCPUs (AMD EPYC), summing to 85 s.", "r²SCAN relaxation (9 atoms, 250 k-points, 6 steps): 25 s on 4 vCPUs (AMD EPYC).", "r²SCAN single point with band energies, 2 runs (9 atoms, 270 k-points): 16 s (bands at 128 k-points) and 37 s (bands at 346 k-points) on 16 vCPUs (AMD EPYC).", "r²SCAN single point with band energies, 2 runs (9 atoms, 270 k-points): 19 s (bands at 14 k-points) and 25 s (bands at 37 k-points) on 4 vCPUs (AMD EPYC).", "r²SCAN single point with density of states (9 atoms, 128 k-points, 1,024-point k-mesh for the density of states): 25 s on 4 vCPUs (AMD EPYC).", "r²SCAN+SOC single point with density of states (9 atoms, 128 k-points, 1,024-point k-mesh for the density of states): 35 s on 16 vCPUs (AMD EPYC).", "r²SCAN+SOC single point with band energies (9 atoms, 128 k-points, bands at 12 k-points): 20 s on 16 vCPUs (AMD EPYC).", "Together these used 42 vCPU-minutes."]}}